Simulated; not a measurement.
{"material": "Mg(0001) on YB-ended YB₂(11−21) (aluminium diboride structure)", "family": "metal films on borides", "design": {"metal": "Mg(0001)", "substrate": "YB2(11-21):YB"}, "interface": "Mg(0001) on YB-ended YB₂(11−21) (aluminium diboride structure)", "metal_structure": "hcp", "model": "A clean film on a clean face, at 0 K. It is strained to a common cell with at least six of its atoms to a layer, and never to a smaller one or a multiple of that, even where the two lattices match, so it usually meets the face at many different sites. The work of adhesion is the work to part them, or twice the metal's surface energy if that is less. The contact angle follows from it by the Young–Dupré equation.", "method": "r²SCAN+rVV10 with PAW at 450 eV, in the DFT code. The learned potential PET-MAD searched for the face's reconstruction and the film's placing, and DFT relaxed the lowest that it found, with the ceramic's lower half held and the film's outer layers rigid. There is no dipole correction. Each material's crystal and surface energy, and an insulator's band edges, were calculated once beforehand, and aren't among this design's timed runs.", "check_against_measurements": {"summary": "The work of adhesion was compared with published wetting, mostly read at second hand (Samsonov 1973, Passerone 2006 and 2007, and others). Nearly all is of liquid drops, whose works were divided by 0.78, the median ratio of the liquids' measured tensions to the calculated surface energies. On 18 pairs, changes were 1.21 J/m² off, against 1.36 for predicting none. All 18 were calculated to wet fully, though 13 were measured at over 90°, perhaps on oxidised faces. Each value is then twice the metal's surface energy, whatever the substrate. With one disputed pair, Cu on TiB₂, the method is no better than predicting no change. The height is unchecked. Those pairs are all on TiB₂, ZrB₂ and HfB₂, so the other borides are unchecked, as are films of Sb, Bi and compounds.", "properties": {"work of adhesion": {"bar": "missed, with an error in a change of 1.21 J/m² where at most 0.45 was allowed, and 55% of signs right where 80% were needed", "least_change_taken_as_resolved": "1.3 J/m²"}}}, "warnings": ["This face's ending names its highest atoms, or an ionic crystal's highest cation, which needn't make up its whole outer plane."], "work_of_adhesion_J_per_m2": 1.33, "work_to_part_J_per_m2": 1.76, "work_to_part_before_sides_relax_J_per_m2": 2.38, "work_to_part_by_PET_MAD_J_per_m2": 1.67, "given_back_as_sides_relax_J_per_m2": {"film": 0.16, "ceramic": 0.46}, "contact_angle_degrees": 0, "metal_surface_energy_J_per_m2": 0.66, "ceramic_surface_energy_mean_of_both_faces_J_per_m2": 2.2, "first_layer_above_highest_ceramic_atom_angstrom": 1.72, "first_layer_to_nearest_ceramic_atom": {"Mg–Y": {"least_angstrom": 3.0, "mean_angstrom": 3.29, "film_atoms": 11, "film_atoms_near_the_least": 7, "near_means_within_angstrom": 0.35}, "Mg–B": {"least_angstrom": 2.24, "mean_angstrom": 2.47, "film_atoms": 11, "film_atoms_near_the_least": 9, "near_means_within_angstrom": 0.35}}, "in_the_top_angstrom_of_a_cell_of_the_bare_face": "2 B and 1 Y", "area_angstrom2": 95.7, "film_principal_strains": [0.0221, -0.0301], "angle_as_laid_between_film_shortest_in_plane_bond_and_face_shortest_repeat_degrees": 8.0, "k_mesh": [3, 2, 1], "crystals": ["YB₂ is indexed in P6/mmm, with a = 3.294 Å, c = 3.857 Å, as DFT relaxed it. It started from the Crystallography Open Database's entry 1510853, which PET-MAD relaxed first."], "structure_relaxed_by_PET_MAD": {"cell_angstrom": [[-6.936, -4.718, 0.0], [6.419, -9.436, 0.0], [0.0, 0.0, 29.07]], "elements": ["Y", "Y", "Y", "Y", "B", "B", "B", "B", "B", "B", "B", "B", "Y", "Y", "Y", "Y", "B", "B", "B", "B", "B", "B", "B", "B", "Y", "Y", "Y", "Y", "B", "B", "B", "B", "B", "B", "B", "B", "Y", "Y", "Y", "Y", "B", "B", "B", "B", "B", "B", "B", "B", "Y", "Y", "Y", "Y", "B", "B", "B", "B", "B", "B", "B", "B", "Y", "Y", "Y", "Y", "B", "B", "B", "B", "B", "B", "B", "B", "Mg", "Mg", "Mg", "Mg", "Mg", "Mg", "Mg", "Mg", "Mg", "Mg", "Mg", "Mg", "Mg", "Mg", "Mg", "Mg", "Mg", "Mg", "Mg", "Mg", "Mg", "Mg", "Mg", "Mg", "Mg", "Mg", "Mg", "Mg", "Mg", "Mg", "Mg", "Mg", "Mg", "Mg", "Mg", "Mg", "Mg", "Mg", "Mg", "Mg", "Mg", "Mg", "Mg", "Mg"], "positions_angstrom": [[0.113, -6.829, 5.5], [-4.96, -6.829, 5.5], [-3.097, -2.111, 5.5], [-1.75, -11.547, 5.5], [-0.083, -9.374, 6.445], [1.78, -4.656, 6.445], [-3.293, -4.656, 6.445], [4.989, -9.374, 6.445], [-2.332, -6.066, 6.446], [-0.469, -1.348, 6.446], [0.878, -10.784, 6.446], [2.741, -6.066, 6.446], [-2.663, -8.715, 6.98], [-0.8, -3.997, 6.98], [-5.873, -3.997, 6.98], [2.409, -8.715, 6.98], [-0.131, -8.132, 7.788], [1.732, -3.414, 7.788], [-3.34, -3.414, 7.788], [4.942, -8.132, 7.788], [-1.2, -6.565, 7.791], [0.663, -1.847, 7.791], [2.01, -11.283, 7.791], [3.873, -6.565, 7.791], [1.323, -5.993, 8.577], [-3.749, -5.993, 8.577], [4.533, -10.711, 8.577], [-0.54, -10.711, 8.577], [-1.19, -5.41, 9.304], [-6.262, -5.41, 9.304], [2.02, -10.128, 9.304], [-3.053, -10.128, 9.304], [0.95, -8.556, 9.304], [-4.123, -8.556, 9.304], [-2.26, -3.838, 9.304], [-0.913, -13.274, 9.304], [-1.577, -7.974, 10.033], [0.296, -3.26, 10.03], [-4.785, -3.263, 10.063], [3.509, -7.978, 10.036], [-0.15, -5.84, 10.806], [-5.22, -5.85, 10.853], [3.065, -10.548, 10.833], [-2.004, -10.566, 10.809], [0.932, -7.385, 10.761], [-4.126, -7.422, 10.843], [-2.267, -2.675, 10.79], [-0.909, -12.134, 10.843], [2.421, -5.257, 11.722], [-2.659, -5.272, 11.719], [-0.795, -0.535, 11.74], [0.568, -9.982, 11.722], [-1.969, -9.37, 12.177], [-0.125, -4.66, 12.219], [-5.19, -4.638, 12.283], [3.054, -9.284, 12.246], [-2.806, -8.655, 13.629], [-1.068, -3.837, 13.479], [0.358, -13.26, 13.674], [2.065, -8.382, 13.52], [-0.369, -7.254, 13.159], [-5.485, -7.281, 13.164], [-3.505, -2.534, 13.202], [-2.249, -11.932, 13.207], [1.975, -7.826, 12.024], [-3.046, -7.89, 12.147], [-1.212, -3.142, 12.05], [0.152, -12.606, 12.166], [0.183, -4.827, 13.966], [-4.739, -4.866, 13.981], [3.168, -9.515, 13.982], [-1.315, -9.57, 13.722], [-7.952, -8.4, 15.777], [-6.077, -5.803, 15.877], [-11.142, -8.202, 16.016], [-6.988, -11.249, 16.055], [-4.85, -9.28, 15.468], [-10.055, -10.99, 15.216], [-6.116, -14.551, 15.108], [-4.099, -12.328, 15.818], [-8.912, -14.051, 15.858], [-2.755, -15.05, 15.858], [-0.822, -12.409, 15.915], [-8.422, -10.237, 18.396], [-6.387, -7.758, 18.358], [-11.443, -9.877, 18.481], [-7.19, -13.286, 18.336], [-5.252, -10.692, 18.405], [-3.354, -8.086, 18.269], [-6.115, -16.232, 18.343], [-4.163, -13.763, 18.459], [-2.25, -11.142, 18.385], [-9.457, -7.297, 18.451], [-1.12, -14.163, 18.418], [-8.078, -8.501, 21.008], [-6.139, -5.928, 21.008], [-11.136, -8.072, 21.008], [-6.957, -11.504, 21.008], [-5.019, -8.93, 21.008], [-10.016, -11.075, 21.008], [-5.837, -14.506, 21.008], [-3.899, -11.932, 21.008], [-8.896, -14.077, 21.008], [-2.779, -14.935, 21.008], [-0.84, -12.361, 21.008], [-8.35, -10.36, 23.57], [-6.412, -7.786, 23.57], [-11.409, -9.931, 23.57], [-7.23, -13.362, 23.57], [-5.292, -10.789, 23.57], [-3.353, -8.215, 23.57], [-6.11, -16.365, 23.57], [-4.172, -13.791, 23.57], [-2.233, -11.218, 23.57], [-9.47, -7.358, 23.57], [-1.113, -14.22, 23.57]]}, "structure_relaxed_by_DFT": {"cell_angstrom": [[-6.936, -4.718, 0.0], [6.419, -9.436, 0.0], [0.0, 0.0, 29.07]], "elements": ["Y", "Y", "Y", "Y", "B", "B", "B", "B", "B", "B", "B", "B", "Y", "Y", "Y", "Y", "B", "B", "B", "B", "B", "B", "B", "B", "Y", "Y", "Y", "Y", "B", "B", "B", "B", "B", "B", "B", "B", "Y", "Y", "Y", "Y", "B", "B", "B", "B", "B", "B", "B", "B", "Y", "Y", "Y", "Y", "B", "B", "B", "B", "B", "B", "B", "B", "Y", "Y", "Y", "Y", "B", "B", "B", "B", "B", "B", "B", "B", "Mg", "Mg", "Mg", "Mg", "Mg", "Mg", "Mg", "Mg", "Mg", "Mg", "Mg", "Mg", "Mg", "Mg", "Mg", "Mg", "Mg", "Mg", "Mg", "Mg", "Mg", "Mg", "Mg", "Mg", "Mg", "Mg", "Mg", "Mg", "Mg", "Mg", "Mg", "Mg", "Mg", "Mg", "Mg", "Mg", "Mg", "Mg", "Mg", "Mg", "Mg", "Mg", "Mg", "Mg"], "positions_angstrom": [[0.113, -6.829, 5.5], [-4.96, -6.829, 5.5], [-3.097, -2.111, 5.5], [-1.75, -11.547, 5.5], [-0.083, -9.374, 6.445], [1.78, -4.656, 6.445], [-3.293, -4.656, 6.445], [4.989, -9.374, 6.445], [-2.332, -6.066, 6.446], [-0.469, -1.348, 6.446], [0.878, -10.784, 6.446], [2.741, -6.066, 6.446], [-2.663, -8.715, 6.98], [-0.8, -3.997, 6.98], [-5.873, -3.997, 6.98], [2.409, -8.715, 6.98], [-0.131, -8.132, 7.788], [1.732, -3.414, 7.788], [-3.34, -3.414, 7.788], [4.942, -8.132, 7.788], [-1.2, -6.565, 7.791], [0.663, -1.847, 7.791], [2.01, -11.283, 7.791], [3.873, -6.565, 7.791], [1.323, -5.993, 8.577], [-3.749, -5.993, 8.577], [4.533, -10.711, 8.577], [-0.54, -10.711, 8.577], [-1.19, -5.41, 9.304], [-6.262, -5.41, 9.304], [2.02, -10.128, 9.304], [-3.053, -10.128, 9.304], [0.95, -8.556, 9.304], [-4.123, -8.556, 9.304], [-2.26, -3.838, 9.304], [-0.913, -13.274, 9.304], [-1.585, -7.977, 10.008], [0.3, -3.261, 10.008], [-4.784, -3.265, 10.04], [3.516, -7.978, 10.022], [-0.145, -5.844, 10.788], [-5.215, -5.861, 10.826], [3.068, -10.552, 10.807], [-1.996, -10.569, 10.792], [0.914, -7.399, 10.747], [-4.147, -7.425, 10.816], [-2.278, -2.684, 10.765], [-0.924, -12.138, 10.824], [2.41, -5.268, 11.686], [-2.666, -5.282, 11.699], [-0.79, -0.543, 11.665], [0.568, -9.986, 11.721], [-1.983, -9.382, 12.153], [-0.14, -4.677, 12.207], [-5.187, -4.657, 12.246], [3.06, -9.316, 12.236], [-2.873, -8.726, 13.595], [-1.124, -3.874, 13.45], [0.331, -13.353, 13.655], [2.029, -8.424, 13.495], [-0.395, -7.272, 13.104], [-5.512, -7.294, 13.119], [-3.514, -2.543, 13.159], [-2.266, -11.967, 13.154], [1.988, -7.806, 12.021], [-3.036, -7.884, 12.138], [-1.207, -3.126, 12.042], [0.178, -12.601, 12.164], [0.103, -4.857, 13.955], [-4.727, -4.901, 13.936], [3.125, -9.526, 13.981], [-1.373, -9.59, 13.714], [-8.025, -8.425, 15.743], [-6.115, -5.803, 15.824], [-11.195, -8.2, 15.966], [-7.003, -11.284, 16.006], [-4.943, -9.228, 15.5], [-10.076, -11.022, 15.223], [-6.14, -14.551, 15.113], [-4.099, -12.298, 15.773], [-8.986, -14.111, 15.838], [-2.79, -15.058, 15.854], [-0.85, -12.422, 15.87], [-8.427, -10.257, 18.337], [-6.396, -7.783, 18.29], [-11.446, -9.896, 18.409], [-7.206, -13.316, 18.276], [-5.263, -10.712, 18.346], [-3.369, -8.108, 18.248], [-6.121, -16.242, 18.274], [-4.172, -13.775, 18.396], [-2.268, -11.176, 18.348], [-9.465, -7.32, 18.388], [-1.117, -14.175, 18.363], [-8.083, -8.512, 20.891], [-6.145, -5.938, 20.891], [-11.142, -8.083, 20.891], [-6.963, -11.514, 20.891], [-5.024, -8.94, 20.891], [-10.022, -11.085, 20.891], [-5.843, -14.516, 20.891], [-3.904, -11.943, 20.891], [-8.901, -14.087, 20.891], [-2.784, -14.945, 20.891], [-0.846, -12.372, 20.891], [-8.356, -10.37, 23.454], [-6.417, -7.797, 23.454], [-11.414, -9.941, 23.454], [-7.236, -13.372, 23.454], [-5.297, -10.799, 23.454], [-3.359, -8.226, 23.454], [-6.116, -16.375, 23.454], [-4.177, -13.801, 23.454], [-2.239, -11.228, 23.454], [-9.476, -7.368, 23.454], [-1.118, -14.23, 23.454]]}, "work_of_adhesion_is_capped": "The calculated work to part is larger than the metal's own work of cohesion, so the work of adhesion is the latter. The work to part is the interface's, and a margin of under about 0.1 J/m² doesn't settle which would break first.", "notes_on_the_results": {"warnings": ["The ceramic's top, from which the height is taken, is at its highest B, and 0.41 Å above the bare face's. Of the atoms in its outer 1 Å, 8 of 8 B have risen by 0.15 to 0.49 Å and 4 of 4 Y have sunk by 0.39 to 0.44 Å."]}, "run_times": ["search of a film's placings with PET-MAD (116 atoms): 96 s on 16 vCPUs (AMD EPYC).", "r²SCAN+rVV10 relaxation of a slab, 5 runs (44 to 116 atoms): 18 to 328 s each on 16 vCPUs (AMD EPYC)."]}